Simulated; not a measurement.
{"formula": "C4H8Cl2GeO2", "space_group": "C2/c", "property": "point defect", "of": {"defect": "C vacancy", "site_is_one_of": [["C", "8f", 0.0984, 0.3631, 0.7784], ["C", "8f", 0.0984, 0.434, 0.2791]]}, "method": {"name": "r²SCAN+rVV10 supercell at one k-point, searched from several starting structures in PBEsol, corrected for its size, and set against HSE06's band edges", "program": "VASP 6.6.1, with our DFT code for the band edges and the permittivity, and pydefect 0.10.1 for the correction"}, "notes": ["Charges from +2 to −2 were calculated, in a supercell of 102 atoms whose images lie 10.8 Å apart. There, at one mean-value k-point, away from Γ, VASP relaxed 15 defect structures with PBEsol, and then, with r²SCAN+rVV10, the best at each charge that the defect held. A relaxation stops, often at its first step in the second functional, once it is predicted to gain under 4 meV more in the first or 8 meV in the second, and that gain is counted. One that runs out of steps may have up to 50 meV left. The size correction (after Kumagai and Oba) uses a static permittivity of 3.7 to 7.9 by axis.", "Only the nearest neighbours are listed, so longer bonds may be left out.", "The remaining notes are on the crystal's structure and ground state.", "The gap in r²SCAN+rVV10 is typically 20 to 30% too narrow, by our tests."], "caution": "Some of these results are doubtful; see the notes after them.", "structure": {"cell": {"a": 7.521, "b": 11.63, "c": 8.576, "beta": 96.42}, "sites": [["Ge", "4e", 0, 0.0234, 0.25], ["H", "8f", 0.1211, 0.3599, 0.9066], ["H", "8f", 0.1205, 0.4313, 0.4075], ["H", "8f", 0.1636, 0.2899, 0.7294], ["H", "8f", 0.1636, 0.3603, 0.2314], ["C", "8f", 0.0984, 0.3631, 0.7784], ["C", "8f", 0.0984, 0.434, 0.2791], ["O", "8f", 0.1817, 0.4645, 0.7239], ["Cl", "8f", 0.0173, 0.1592, 0.4465]], "relaxed_in": "r²SCAN+rVV10", "starting_structure": "a measured one from the Crystallography Open Database"}, "values": {"stable_charges": null, "transition_levels": null, "formation_energy_with_fermi_level_at_valence_band_top_eV": null, "formation_energy_with_fermi_level_in_mid_gap_eV": null}, "ground_state": {"method": "r²SCAN+rVV10", "program": "our DFT code", "energy_above_hull_meV_per_atom": 179, "magnetic_order": "none"}, "notes_on_the_results": {"notes": ["The band edges are HSE06's, by our DFT code, 5.2 eV apart. Aligned by the mean electrostatic potential, HSE06's valence-band top lies 0.44 eV below r²SCAN+rVV10's, and its conduction-band bottom 0.40 eV above r²SCAN+rVV10's, whose gap is 4.37 eV with the supercell's settings. Unless it is said below, a deep level stays put while those edges move, so its depth changes by that edge's shift.", "The defect's levels aren't settled, since at a charge of −1 a run didn't finish or didn't settle, and at a charge of +2, +1 and −2 the whole cell rearranged. Started from the same rearrangement, the perfect supercell gains nothing that matters in PBEsol, so the rearrangement is the defect's own, and reaches too far for this cell.", "The study goes on without counting those runs of the defect, so none of the numbers below is settled. That leaves no calculated state at a charge of +2, +1 and −2, though one there may be stable. It may lie far lower, so any formation energy below may be far too high, and any charge beyond those that were calculated is a guess. As the Fermi level rises through the gap, the defect's charge goes from 0 to −1. (0/−1) lies 4.22 eV above the valence-band top and 1.00 eV below the conduction-band bottom.", "At a charge of 0, one H atom nearby moves 1.3 Å, and then has 1 H at 0.75 Å, while 5 other H atoms move 0.6 to 0.9 Å, and 4 atoms have between them formed 1 H–H bond of 0.75 Å and 1 C–O bond of 1.42 Å. At a charge of −1, with one unpaired electron and 82% of the atoms' spin on one Ge, one H atom nearby moves 1.4 Å, and then has 1 C at 1.09 Å, while 4 other H atoms move 1.1 to 1.4 Å, and 4 atoms have between them formed 1 H–H bond of 0.74 Å and 1 C–O bond of 1.41 Å.", "Formation energy, not settled: 1.06 eV with the Fermi level in mid-gap (1.06 eV at the valence-band top and 0.06 eV at the conduction-band bottom), with a chemical potential, counted from the element at 0 K, of 0.00 eV for C, in equilibrium with elemental C and solid CH₄ from the Materials Project. By these energies the crystal can't form from Cl₂, H₂ and O₂ at 1000 K and 1 bar (−1.20 eV for Cl, −0.71 eV for H and −1.10 eV for O), so, of the growths that its competing phases allow, the one that needs the least of those gases is taken, whether or not it is the best. These energies put the crystal 179 meV per atom above its competing phases of other formulas, so it is taken as level with them, which narrows the chemical potentials' range or fixes them.", "At a charge of −1 the defect can capture a hole from the valence-band top, which frees 4.22 eV. Its luminescence isn't settled, since its levels aren't, so these numbers are only for information. The atoms then move, by 8.3 amu^½ Å in mass-weighted distance, and give 1.07 eV to phonons, so the emission peaks at 3.14 eV. Of that relaxation, 0.24 eV is the correction for the cell's size, mostly for the ions' polarisation beyond it. The motion and its forces are only those within the cell. By the forces that set off that motion, the phonons' mean energy is 38 meV, and so the Huang–Rhys factor is 28. That makes the band 0.48 eV wide at half its height in the cold, and 0.60 eV at 300 K. The two states' parabolas cross 2.3 eV up, which is the classical barrier to capture without light. Any error in HSE06's gap passes into these energies.", "At a charge of +2, 0, −1 and −2 at least one starting structure didn't settle, or rearranged the whole cell, and is left out. It didn't settle on every site, so a lower one may have been missed.", "These further numbers aren't settled. States at a charge of +2, +1 and −2 aren't counted, since the whole cell rearranged. If they are counted, then by r²SCAN+rVV10's own states, at +2, +1, 0, −1 and −2, (+2/0) lies 0.58 eV above the valence-band top, (0/−2) lies 2.25 eV below the conduction-band bottom and the uncounted state at a charge of +1 misses being stable by 0.14 eV."], "on_the_method": {"known_error": "This sort of defect wasn't checked systematically, but donors' levels deeper than 0.1 eV were 0.4 eV from measured ones on average, and anion vacancies' 0.6 eV; formation energies were 0.5 eV off for Schottky and Frenkel pairs, nearly all in halides, and a like calculation of neutral oxygen vacancies was 0.8 eV off."}}, "run_times": {"this_property": ["Our DFT code, r²SCAN single point (34 atoms, 24 k-points): 12 s on 4 vCPUs (AMD EPYC).", "Our DFT code, r²SCAN single point (34 atoms, 135 k-points): 14 s on 16 vCPUs (AMD EPYC).", "Our DFT code, r²SCAN single point with band energies, 4 runs (34 atoms, 24 k-points): from 8 s (bands at 49 k-points) to 15 s (bands at 78 k-points) on 16 vCPUs (AMD EPYC), summing to 41 s.", "Our DFT code, HSE06 single point with band energies (34 atoms, 18 k-points, bands at 3 k-points): 93 s on 16 vCPUs (AMD EPYC).", "Our DFT code, r²SCAN single point with band energies (34 atoms, 63 k-points, bands at 4 k-points): 9 s on 16 vCPUs (AMD EPYC).", "Our DFT code, r²SCAN DFPT Γ-point phonons, permittivity and Born charges with their ground state (34 atoms, 24 k-points, further k-points of its own for the field's response): 58 s on 16 vCPUs (AMD EPYC).", "pydefect, finite-size charge corrections, 21 runs: 2 to 3 s each on 4 vCPUs (AMD EPYC), summing to 49 s.", "Its runs, timed or not, include those on the perfect crystal, and any on an element, but not those behind its hull of competing phases."]}}